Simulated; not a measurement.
{"formula": "LaCe2AcN4", "space_group": "P2/m", "property": "band gap", "method": {"name": "HSE06, without phonons or spin–orbit coupling", "program": "dft", "known_error": "In our tests HSE06 left no gap in two magnets that are measured to have one of about 1 eV or more."}, "notes": ["The calculation keeps the crystal's symmetry, so it could miss a gap that needs orbitals or charges to order, or atoms to pair.", "The remaining notes are on the crystal's structure and ground state.", "r²SCAN leaves the 4f electron of trivalent Ce at the Fermi level, which can make an insulator a metal. A partly filled 4f shell has several states in r²SCAN, and a calculation can end in one that is up to 0.1 eV per atom above the lowest.", "r²SCAN can give a metal moments that are too large, or that the real one lacks, and can choose the wrong order."], "caution": "The crystal's structure or ground state is in some doubt; see the notes after the results.", "structure": {"cell": {"a": 6.391, "b": 3.687, "c": 6.434, "beta": 109.33}, "sites": [["La", "1a", 0, 0, 0], ["Ce", "1f", 0, 0.5, 0.5], ["Ce", "1g", 0.5, 0, 0.5], ["Ac", "1e", 0.5, 0.5, 0], ["N", "2m", 0.2353, 0, 0.7238], ["N", "2n", 0.251, 0.5, 0.2707]], "relaxed_in": "r²SCAN", "starting_structure": "a calculated one from the Alexandria database"}, "values": {"band_gap_eV": 0.0, "sizes_of_the_largest_moments_within_atomic_spheres_μB": {"Ce": 0.87}}, "ground_state": {"method": "r²SCAN", "program": "dft", "energy_above_hull_meV_per_atom": 18, "band_gap_eV": 0.0, "band_gap_with_spin_orbit_eV": 0.0, "magnetic_order": "antiferromagnetic", "kind_of_order_is_decided_in_this_method": false}, "notes_on_the_results": {"notes": ["The remaining notes are on the crystal's structure and ground state.", "The magnetic order is undecided, since the lowest states are too close to rank with confidence."]}, "run_times": {"this_property": ["HSE06 single point with band energies, 2 runs (16 atoms, 48 k-points, bands at 4 k-points, spin-polarised): 20 to 42 min each on 32 vCPUs (Intel Xeon).", "PBEsol+U single point, 2 runs (16 atoms, 8 k-points, spin-polarised): 48 to 53 s each on 4 vCPUs (Intel Xeon).", "PBEsol+U search for the lowest filling of the orbitals (16 atoms, 8 k-points, spin-polarised, light settings): 88 s on 4 vCPUs (Intel Xeon).", "Together these used 33 vCPU-hours."]}}